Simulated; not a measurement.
{"formula": "TlSbTe2", "space_group": "R-3m", "property": "surface energy and band edges", "of": {"face": "(0 0 0 1)", "termination": "half a plane of Tl, with Te at 2.18 Å beneath it as cut"}, "method": {"name": "r²SCAN+rVV10 on a slab, with HSE06 for the band edges that are marked so", "program": "dft", "known_error": "In our tests on ten faces, ionisation energies were on average 0.4 eV off in HSE06 and 0.8 in r²SCAN, and up to 1.1 and 1.7 too low (MgO), and seven faces' affinities 0.3 and 0.4 eV off on average, and up to 0.9 and 1.2; the surface energy is untested."}, "notes": ["The cut leaves half of one plane on each side, and a face that ends in a whole plane can have very different values.", "The cut breaks 17.6 Tl–Te (3.36 Å) bonds per nm², for the two new faces together.", "The slab is bare and stoichiometric. A learned potential (PET-OMat) chose its cut and starting positions, from which r²SCAN+rVV10 relaxed it, with its middle held. A reconstruction may have been missed.", "The remaining notes are on the crystal's structure and ground state.", "The ground state's two gaps alone don't show whether spin–orbit coupling has inverted the bands.", "Without spin–orbit coupling, a narrow gap in r²SCAN+rVV10 of a compound of Sb, Te, Hg or Tl can be too wide as well as too narrow.", "With spin–orbit coupling a gap in r²SCAN+rVV10 is usually too narrow, unless the bands are inverted, so it needn't be nearer the real one than the gap without."], "caution": "Some of these results are doubtful; see the notes after them.", "values": {"surface_energy_J_per_m2": 0.33, "ionisation_energy_eV": 3.69, "electron_affinity_eV": 3.49, "ionisation_energy_hse06_eV": 3.7, "electron_affinity_hse06_eV": 3.38, "gap_at_face_eV": 0.2, "tensile_surface_stress_averaged_over_directions_N_per_m": 0.4, "outer_atoms_move_out_from_slab_middle_A": {"Tl": -0.28}}, "structure": {"cell": {"a": 4.438, "c": 23.419}, "sites": [["Tl", "3a", 0, 0, 0], ["Sb", "3b", 0, 0, 0.5], ["Te", "6c", 0, 0, 0.2402]], "relaxed_in": "r²SCAN+rVV10", "starting_structure": "a measured one from the Crystallography Open Database", "slab": {"atoms": 24, "thickness_A": 23.4, "surface_cell": {"a": 4.44, "b": 7.69, "gamma": 90.0}}}, "ground_state": {"method": "r²SCAN+rVV10", "program": "dft", "energy_above_hull_meV_per_atom": 0, "magnetic_order": "none"}, "notes_on_the_results": {"notes": ["The values leave out spin–orbit coupling, which takes the crystal's gap from 0.20 to 0.07 eV, and can move both band edges. If it inverts the bands, the real face may have states that cross the gap.", "The remaining notes are on the crystal's structure and ground state.", "Learned potentials relaxed some other structures of this formula and put them higher, and DFT didn't calculate them, so one may still be lower."]}, "run_times": {"this_property": ["The learned potential PET-OMat, first guess at the structure, which DFT may not use (4 atoms): 11 s on 4 vCPUs (AMD EPYC).", "The learned potential PET-OMat, screening and relaxations of candidate slabs, 3 runs (at most 128 atoms): from 31 s (1 face) to 2.4 min (13 faces) on 16 vCPUs, summing to 3.5 min.", "r²SCAN+rVV10 relaxation in a fixed cell (20 atoms, 15 k-points, cell with vacuum, 7 steps): 58 s on 4 vCPUs (Intel Xeon 6975P-C).", "r²SCAN+rVV10 relaxation in a fixed cell, 5 runs (cell with vacuum): from 21 s (28 atoms, 15 k-points, 5 steps) to 60 s (48 atoms, 9 k-points, 6 steps) on 16 vCPUs (AMD EPYC), summing to 3.4 min.", "r²SCAN+rVV10 single point, 4 runs: from 17 s (8 atoms, 144 k-points) to 32 s (16 atoms, 12 k-points, cell with vacuum) on 4 vCPUs, summing to 1.7 min.", "r²SCAN+rVV10 single point, 7 runs (cell with vacuum): from 12 s (32 atoms, 4 k-points) to 57 s (48 atoms, 16 k-points) on 16 vCPUs (AMD EPYC), summing to 3.5 min.", "r²SCAN+rVV10 single point, 4 runs: from 13 s (4 atoms, 231 k-points) to 2.5 min (24 atoms, 28 k-points, cell with vacuum) on 4 vCPUs, summing to 3.8 min.", "r²SCAN+rVV10 single point with band energies, 3 runs (cell with vacuum): from 29 s (28 atoms, 21 k-points, bands at 21 k-points) to 95 s (48 atoms, 16 k-points, bands at 20 k-points) on 16 vCPUs (AMD EPYC), summing to 3.5 min.", "r²SCAN+rVV10 single point with band energies (4 atoms, 108 k-points, bands at 1 k-point): 4 s on 4 vCPUs (Intel Xeon 6975P-C).", "HSE06 single point with band energies, 3 runs (4 atoms, 108 k-points): from 10 s (bands at 2 k-points) to 32 s (bands at 3 k-points) on 16 vCPUs, summing to 52 s.", "HSE06 single point, 4 runs (cell with vacuum): from 29 s (16 atoms, 12 k-points) to 91 s (32 atoms, 4 k-points) on 16 vCPUs, summing to 4.1 min.", "r²SCAN+rVV10 relaxation in a fixed cell (16 atoms, 15 k-points, cell with vacuum, 5 steps): 62 s on 4 vCPUs (Intel Xeon Platinum 8488C).", "r²SCAN+rVV10 relaxation in a fixed cell (24 atoms, 15 k-points, cell with vacuum, 6 steps): 22 s on 16 vCPUs (Intel Xeon).", "r²SCAN+rVV10 single point with band energies (24 atoms, 28 k-points, bands at 26 k-points, cell with vacuum): 24 s on 16 vCPUs (AMD EPYC).", "r²SCAN+rVV10 single point with band energies (4 atoms, 196 k-points, bands at 1 k-point): 5 s on 4 vCPUs (AMD EPYC).", "Together these used 5.8 vCPU-hours.", "These runs were for 4 cuts of its faces together."]}}